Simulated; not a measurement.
{"formula": "CaPdSn2", "space_group": "Cmcm", "property": "orbital make-up of the electronic states", "method": {"name": "r²SCAN, with Löwdin's projections of the states", "program": "our DFT code", "known_error": "In our tests on 61 crystals, our DFT code and VASP agreed within 0.05 eV on a centre and 1 point on a share nine times in ten, but another choice of orbitals often changes a share by 10 to 60% of itself, and typically moves a centre by 0.1 eV, or by 0.3 for an early metal's d and 0.7 for a metal's p."}, "notes": ["Our DFT code projects the states on free atoms' orbitals, made orthogonal by Löwdin's method, and our own script averages over energy, so counts and shares are approximate.", "A shell's centre is the mean energy of the middle 80% of its filled states, over all its element's atoms, and its marks are the means around their 10% and 90% points. Its count includes its share of the bonds, so a formally empty shell has one too.", "Energies are from the Fermi level, and states are counted down to −12 eV, or −17 for Sn 5s and Sn 5p. A shell may have gaps between its marks, so its centre is a mean and needn't be a level. Weight in a distant band can pull a mark far out, and the centre too.", "Densities of states are of both spins, and are converged to about 5%, except beside narrow peaks and in dips. Those at the Fermi level are averaged over about 0.1 eV, so beside a steep edge they take in its tail.", "The rest of the states lies in shells that aren't named, such as most elements' outer s, or in no orbital, as between the atoms. Most metals' empty p shells aren't projected on, so their neighbours' counts and shares take in part of that weight.", "The empty d shell of Ca is projected on for the shares, and not for the counts.", "The d shell of Ca is wide enough to take in part of the neighbours' states, so its weight at the Fermi level can be too high.", "These states are calculated without spin–orbit coupling, which would split Sn 5p."], "values": {"filled_shells": {"Pd 4d": {"electrons_per_atom": 9.4, "centre_eV": -3.6, "lower_mark_eV": -4.9, "upper_mark_eV": -2.2}, "Sn 5s": {"electrons_per_atom": 1.6, "centre_eV": -7.49, "lower_mark_eV": -9.7, "upper_mark_eV": -2.1}, "Sn 5p": {"electrons_per_atom": 3.0, "centre_eV": -3.04, "lower_mark_eV": -6.5, "upper_mark_eV": -0.7}}, "states_at_the_fermi_level_per_eV_per_atom": 0.31, "mean_states_per_eV_per_atom_in_ranges_from_the_fermi_level": {"−1.5 to 0 eV": 0.38, "−0.3 to 0 eV": 0.31, "0 to 0.3 eV": 0.34, "0 to 1.5 eV": 0.4}, "shares_at_the_fermi_level_percent": {"Sn 5p": 47, "Ca 3d": 22, "Pd 4d": 12, "Sn 5s": 11, "the rest": 8}, "states_at_the_fermi_level_per_eV_per_atom_of_its_element": {"Ca 3d": 0.27, "Pd 4d": 0.15, "Sn 5s": 0.067, "Sn 5p": 0.29}}, "structure": {"cell": {"a": 4.442, "b": 11.258, "c": 7.437}, "sites": [["Ca", "4c", 0, 0.0695, 0.25], ["Pd", "4c", 0, 0.7971, 0.25], ["Sn", "8f", 0, 0.3582, 0.0453]], "relaxed_in": "r²SCAN", "starting_structure": "a calculated one from the Materials Project"}, "ground_state": {"method": "r²SCAN", "program": "our DFT code", "energy_above_hull_meV_per_atom": 0, "magnetic_order": "none"}, "notes_on_the_results": {"notes": ["Within 1.5 eV of the Fermi level the density of states, per eV and atom and averaged over about 0.1 eV, is highest (0.63) at +1.45 eV. Within 1.5 eV of the Fermi level it is lowest (0.30) at −0.10 eV."]}, "run_times": {"this_property": ["Our DFT code, r²SCAN single point with density of states, 2 runs (8 atoms, 405 k-points, 2,304-point k-mesh for the density of states): 34 to 50 s each on 16 vCPUs (Intel Xeon).", "Of these, the runs added for the analysis of the shells used 9.1 vCPU-minutes.", "Of these, the runs added for the analysis of the Fermi level used 13 vCPU-minutes."]}}